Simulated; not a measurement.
{"formula": "Zr2V2C3", "space_group": "C2/m", "property": "pair of antisites", "of": {"defect": "V and Zr on each other's sites", "charge": 0}, "method": {"name": "r²SCAN supercell, relaxed in a fixed cell", "program": "dft", "known_error": "It wasn't checked against measurement; in our tests larger cells changed it by up to 0.52 eV, and may change it by more where the two atoms aren't neighbours or leave their sites."}, "notes": ["Two nearby atoms of unlike elements, from among V and Zr, were exchanged in a supercell of 63 atoms that repeats every 9.5 Å, and all atoms were relaxed in the fixed cell."], "structure": {"cell": {"a": 10.905, "b": 3.175, "c": 5.309, "beta": 108.89}, "sites": [["Zr", "4i", 0.3882, 0, 0.162], ["V", "4i", 0.1519, 0, 0.3388], ["C", "2a", 0, 0, 0], ["C", "4i", 0.2476, 0, 0.7356]], "relaxed_in": "r²SCAN", "starting_structure": "a calculated one, made by putting other elements into a structure from the Materials Project or the Crystallography Open Database and relaxing it with the learned potential PET-OMat"}, "values": {"energy_to_exchange_two_nearby_atoms_eV": 2.05}, "ground_state": {"method": "r²SCAN", "program": "dft", "energy_above_hull_meV_per_atom": 4, "magnetic_order": "none"}, "notes_on_the_results": {"notes": ["The cheapest pair is V–Zr (3.15 Å), whose exchange takes 2.05 eV.", "The mean distance to the atoms that were nearest to each site goes from 2.03 to 2.20 Å with Zr on V's site (4 C) and from 2.33 to 2.20 Å with V on Zr's site (5 C, which end at 2.00 to 2.25 Å).", "A learned potential (PET-OMat) gave DFT its first guesses, and found no other low minimum by pushing the atoms around this pair, leaving aside any in which it goes back. Also relaxed: V–Zr (3.24 Å), 0.03 eV higher; V–Zr (3.02 Å), 0.32 eV higher; V–Zr (3.00 Å), 0.33 eV higher. Part of that comparison is only on the relaxation's coarser k-points."]}, "run_times": {"this_property": ["The learned potential PET-OMat, relaxations of a supercell with an antisite pair (63 atoms, 4 defect positions): 28 s on 16 vCPUs (AMD EPYC).", "r²SCAN relaxation in a fixed cell, 5 runs (63 atoms, 3×3×3 k-mesh): from 30 s to 62 s (both of those: 5 steps) on 16 vCPUs (AMD EPYC), summing to 4.3 min.", "r²SCAN single point, 10 runs (63 atoms): from 55 s (3×3×3 k-mesh, spin-polarised) to 3.7 min (180 k-points) on 16 vCPUs (AMD EPYC), summing to 20 min.", "r²SCAN single point, 2 runs (7 atoms): 5 s (243 k-points) and 24 s (1,620 k-points) on 4 vCPUs.", "Together these used 6.6 vCPU-hours.", "Its runs, timed or not, include those on the perfect crystal."]}}